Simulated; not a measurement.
{"formula": "BiTiGeO6", "space_group": "P-31c", "property": "plasma frequency and Fermi velocity", "method": {"name": "r²SCAN", "program": "The DFT code and BoltzTraP2 26.3.1", "known_error": "In our tests on 28 metals, its plasma frequencies missed the measured ones by 13% in the median and were mostly too high, most of all in the magnets Fe and FeSn, at 1.7 and 2.6 times the measured."}, "notes": ["BoltzTraP2 interpolated the bands from 6466 irreducible k-points. The sums over the Fermi surface are at 300 K, without spin–orbit coupling. The plasma frequency is Drude's, unscreened. All electrons are taken to have one mean free path λ, which isn't calculated. Correlations that make electrons heavier are left out."], "values": {"plasma_frequency_eV": 2.24, "rms_fermi_velocity_1e5_m_per_s": 2.87, "resistivity_times_mean_free_path_1e-16_ohm_m2": 30.9, "lowest_plasma_frequency_eV": 1.9, "highest_plasma_frequency_eV": 2.79, "resistivity_times_mean_free_path_along_best_axis_1e-16_ohm_m2": 21.6, "resistivity_times_mean_free_path_along_worst_axis_1e-16_ohm_m2": 39.4}, "structure": {"cell": {"a": 5.072, "c": 9.393}, "sites": [["Bi", "2b", 0, 0, 0], ["Ti", "2c", "1/3", "2/3", 0.25], ["Ge", "2d", "2/3", "1/3", 0.25], ["O", "12i", 0.0097, 0.3707, 0.6397]], "relaxed_in": "r²SCAN", "starting_structure": "a calculated one from the Alexandria database"}, "ground_state": {"method": "r²SCAN", "program": "dft", "energy_above_hull_meV_per_atom": 85, "magnetic_order": "none"}, "notes_on_the_results": {"notes": ["The plasma frequency is 1.90 eV in the ab plane and 2.79 along c, with a root mean square of 2.24. On their own k-mesh, these sums have 0.27 states per eV and atom at the Fermi level.", "The resistivity times λ is 39.4 × 10⁻¹⁶ Ω m² in the ab plane and 21.6 along c, with a harmonic mean of 30.9."]}, "run_times": {"this_property": ["r²SCAN single point with band energies, 16 runs (18 atoms, 320 k-points): from 11 s (bands at 50 k-points) to 43 s (bands at 1,294 k-points) on 16 vCPUs (AMD EPYC), summing to 7.3 min.", "BoltzTraP2, band interpolation and Boltzmann transport, 5 runs (18 atoms, 2 bands): from 3 s (50 irreducible k-points) to 42 s (2,369 irreducible k-points) on 4 vCPUs (AMD EPYC), summing to 59 s.", "BoltzTraP2, band interpolation and Boltzmann transport (18 atoms, 2 bands, 6,466 irreducible k-points): 3.6 min on 32 vCPUs (AMD EPYC).", "Together these used 3.9 vCPU-hours."]}}